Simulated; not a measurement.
{"formula": "NaCoScCl6", "space_group": "P-31c", "property": "orbital make-up of the electronic states", "method": {"name": "r²SCAN+U (U = 2.3 eV on Co), with Löwdin's projections of the states", "program": "our DFT code", "known_error": "In our tests on eleven compounds of Cr to Ni, VASP's U, which acts on other orbitals than our DFT code's, gave the d states 1 to 9 points more of the valence edge, in one made the lowest empty state another band's, and moved the d states' centre up by up to 0.4 eV and the anion's p down by up to 0.6 in the five where those were compared, while another choice of orbitals often changes a share by 10 to 60% of itself."}, "notes": ["Our DFT code projects the states on free atoms' orbitals, made orthogonal by Löwdin's method, and our own script averages over energy, so counts and shares are approximate.", "A shell's centre is the mean energy of the middle 80% of its filled states, over all its element's atoms, and its marks are the means around their 10% and 90% points. Its count includes its share of the bonds, so a formally empty shell has one too.", "Energies are from the valence-band top, and states are counted down to −12 eV, or −17 for Sc 3d and Cl 3p. A shell may have gaps between its marks, so its centre is a mean and needn't be a level. Weight in a distant band can pull a mark far out, and the centre too.", "The U lowers the filled states of the shell that it acts on and raises the empty ones, so these figures depend on its size.", "The shares of the highest filled and the lowest empty state are means over any states that are degenerate with them. Those within 0.3 eV can differ, since a flatter band nearby can outweigh that state.", "The rest of the states lies in shells that aren't named, such as most elements' outer s, or in no orbital, as between the atoms. Most metals' empty p shells aren't projected on, so their neighbours' counts and shares take in part of that weight.", "The d shell of Sc is wide enough to take in part of the neighbours' states, so its weight in the filled states can be too high.", "The remaining notes are on the crystal's structure and ground state.", "In our tests on five chlorides and bromides, the gap in r²SCAN with a U was up to 1.5 eV too narrow.", "r²SCAN+U can choose the wrong magnetic order, or give one to a crystal that really has none."], "caution": "The crystal's structure or ground state is in some doubt; see the notes after the results.", "values": {"filled_shells": {"Co 3d": {"electrons_per_atom": 7.2, "centre_eV": -2.69, "lower_mark_eV": -4.4, "upper_mark_eV": -0.3}, "Sc 3d": {"electrons_per_atom": 1.5, "centre_eV": null, "lower_mark_eV": null, "upper_mark_eV": -1.0}, "Cl 3p": {"electrons_per_atom": 5.6, "centre_eV": -1.65, "lower_mark_eV": -3.2, "upper_mark_eV": -0.4}}, "shares_within_0.3_eV_of_the_valence_band_top_percent": {"Cl 3p": 74, "Co 3d": 25, "the rest": 1}, "shares_within_0.3_eV_of_the_conduction_band_bottom_percent": {"Co 3d": 88, "Sc 3d": 6, "Cl 3p": 3, "the rest": 2}, "shares_of_the_highest_filled_state_percent": {"Cl 3p": 61, "Co 3d": 38}, "shares_of_the_lowest_empty_state_percent": {"Co 3d": 84, "Sc 3d": 10, "Cl 3p": 4, "the rest": 2}, "other_spins_edge_below_the_valence_band_top_eV": 0.04, "other_spins_edge_above_the_conduction_band_bottom_eV": 0.65, "top_and_bottom_have_opposite_spins": false}, "structure": {"cell": {"a": 6.366, "c": 12.25}, "sites": [["Na", "2b", 0, 0, 0], ["Co", "2c", "1/3", "2/3", 0.25], ["Sc", "2d", "2/3", "1/3", 0.25], ["Cl", "12i", 0.0038, 0.3593, 0.1364]], "relaxed_in": "r²SCAN+U (U = 2.3 eV on Co)", "starting_structure": "a calculated one from the Alexandria database"}, "ground_state": {"method": "r²SCAN+U", "program": "our DFT code", "energy_above_hull_meV_per_atom": 3, "magnetic_order": "ferromagnetic", "kind_of_order_is_decided_in_this_method": false}, "notes_on_the_results": {"notes": ["Part of Sc 3d lies far down, among the s bands, which pull its lower mark down to −11.2 eV, and can pull its centre too, which comes out at −2.77 eV, so neither is given as a value.", "The remaining notes are on the crystal's structure and ground state.", "The magnetic order is undecided, since the lowest states are too close to rank with confidence.", "The electrons with a U may settle in several states, and this is the lowest that a search found in this cell."]}, "run_times": {"this_property": ["Our DFT code, r²SCAN+U single point with density of states (18 atoms, 75 k-points, 500-point k-mesh for the density of states, spin-polarised): 67 s on 16 vCPUs (Intel Xeon)."]}}